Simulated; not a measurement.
{"defect": "a dangling bond on Ge, backed by three Ge", "passivant": "F", "place": "0.8 Å into the Ge from interface 1, Ge(001) under GeO₂", "stack": "GeO₂ on Ge(001)", "series": ["one dangling bond's passivants (at H98, a dangling bond on Ge, backed by three Ge) in a stack of GeO₂ on Ge(001), by the passivant", "F on the dangling bonds in a stack of GeO₂ on Ge(001)"], "model": "The clean cell has 193 atoms and is 11.4 × 11.4 Å in the plane. It repeats 18 Å of Ge and 11 Å of amorphous GeO₂, with no vacuum. In the plane the Ge has r²SCAN's lattice constant (a = 5.677 Å). The film is one small, fully bonded network of about 3.6 g/cm³, which stands in for the glass. The channel's atoms with one, two and three bonds to O number 4, 4 and 0 at interface 1, and 1, 4 and 3 at interface 2. The cell is one of 48 networks that were annealed by switching bonds under a model of springs, with six H atoms on chosen sorts of site. The learned potential PET-MAD relaxed the lowest, and r²SCAN chose among eight for a low energy, a clean gap, a small field in the channel and a usual density. The cell was aged until 47 anneals and pushes with PET-MAD proposed nothing that r²SCAN put 0.01 eV lower. r²SCAN then relaxed its atoms and its period. A real interface has many local structures, and this is only one.", "method": "Plane-wave PAW DFT in our DFT code, with waves that fade out about a cutoff of 510 eV and end at 561, the one k-point (¼, ¼, ¼) and 0.01 eV of Gaussian smearing. The meta-GGA r²SCAN and the screened hybrid HSE06 each relaxed all the atoms, at a fixed lattice. The learned potential PET-MAD, which knows no charge, relaxed 10 starts of the bare defect and 40 with the passivant, and proposed their forms. Rough neutral single points, and then the relaxed states' orbitals, suggested which charges could be stable with the Fermi level between about -1.6 and 1.6 eV on HSE06's scale below. No charge past ±4 was tried, nor past ±2 in a cell that differs from the clean one only by an O atom or an added H. r²SCAN relaxed the likeliest forms, and any that were built by rule, with the charge +1, 0 or −1 when bare and 0 with the passivant. In each charge that the passivated one held, it also relaxed any new form among the lowest two that another learned potential found from those forms and 32 or more distortions. For the passivated defect that search had two rounds, whose starts and forms are counted together, repeats included. The second had more and other distortions, and handed up to twice as many forms to r²SCAN. HSE06 relaxed the lowest of them, and further starts. Each charge's lowest state was then solved again with a free spin and a search for lower electronic states. A charge counts only if it stays at the defect, and its periodic images are removed by this study's own solution of Komsa and Pasquarello's model for layered dielectrics. The single points are only of the charges that HSE06 holds. So small a cell can't show a shallow level. A layer's band edges are calculated apart, in the same functional on a k-mesh, and lined up by the potential at its inner atoms. They are the bulk material's, and lack a thin layer's confinement, though a monolayer's are those of the lone sheet. A crystal's have r²SCAN's shift from spin–orbit coupling, which nothing else has, and a glass's lie in the tails of its bands. No energy has vibrations or temperature.", "known_errors": "Against 10 measured activation energies of H₂'s reaction with dangling bonds and of the H's loss, with zero-point terms, HSE06 was 0.35 eV off on average (16% of their size). That missed our marks, but beat predicting no change between like cases. The others' mean misses were: HISS 0.36 eV (17%), r²SCAN 0.39 eV (18%). At the Si and Ge of a channel, its barriers counted from H₂ in the gas were on average 0.33 eV too low (21%), and its energies to free an H atom 0.48 eV too high (18%). Some of the measured barriers count from H₂ dissolved in the oxide, which could move that first error by 0.1 eV (6%) either way. Those are all in Si, SiGe, SiC or SiO₂, and no other material's, passivant's or step's energy was checked. r²SCAN's anharmonic X–H stretches were on average 2.6% from 12 measured ones, some of them on free surfaces. That failed our check, as it did no better between like cases than predicting no change. Against 10 measured levels of dangling bonds at Si and SiC under SiO₂, HSE06 was 0.58 eV off on average (28% of the gap). That failed our check, as it did no better between like cases than predicting no change. On Si its +1/0 levels were on average 0.31 eV too low (28%), and its 0/−1 levels 0.13 eV too high (12%). On SiC those of a C adatom over a second-layer C, which may not be the measured centre, were 2.01 eV too high (62%). Against 46 measured levels of main-group defects in bulk crystals, placed in the middle of such stacks' channels, HSE06 gave a value for 43, and was 0.13 eV off on average (7% of the gap). That missed our marks, but beat predicting no change between like cases. Against 24 measured levels of transition metals placed likewise, HSE06 was 0.18 eV off on average (13% of the gap). That passed our check. Against 9 measured levels in insulators, which are less surely assigned, HSE06 gave a value for 7, and was 0.54 eV off on average (8% of the insulator's calculated gap), mostly too low. That missed our marks, but beat predicting no change between like cases. Against 36 measured valence offsets at insulators, HSE06 was 0.73 eV off on average (36% of their size), mostly too low. That missed our marks, but beat predicting no change between like cases. HSE06's isotropic hyperfine couplings were a median of 22% from 9 measured ones. That missed our marks, but beat predicting no change between like cases. This stack's HSE06 barrier for holes from Ge into amorphous GeO₂, as a mean over its interfaces, is 0.64 eV (16%) under the median of 3 laboratories' measurements, which span 0.9 eV. A 4×4 k-mesh moved r²SCAN's formation energies of seven defects by up to 0.03 eV (about 1%) in a stack on Si that is 12 Å wide, and a Si vacancy's by 0.18 eV (about 5%) in one of 11 Å. The search for forms had one round unless the method says two, and it can miss a lower one, above all in a glass. After one round, a harder search put some charge over 0.1 eV lower in r²SCAN in 18 of 70 random defects, by 0.55 eV on average (19% of those formation energies) and up to 1.3. After two, a third round did so in 8 of 50 others, by 0.47 eV on average (23% of those formation energies) and up to 1.0. A state with fewer than two unpaired electrons had our DFT code's light search for lower electronic states, and its standard one lowered none of 180 such states. In 139 defects, VASP's r²SCAN levels on the same structures differed by 0.02 eV on average (0.8% of the first layer's HSE06 gap). In 73 cases drawn at random, a wider search from another seed found a passivated form over 0.1 eV lower in r²SCAN for 21, by up to 3.44 eV (74% of its binding energy). In 69 cases, VASP's r²SCAN binding energy on the same structures differed by 0.03 eV on average (0.5%).", "notes": ["The stack was built round an H atom at this site, so a larger passivant may have less room than one that was there as the insulator grew.", "In each charge the search preferred forms in which the passivant stays as a cap on that atom. One with other bonds can be lower.", "The lone interstitial: In HSE06's charge +1 it brings the new bonds Ge53–F194 and Ge62–F194. In HSE06's charge −1 it makes no bond.", "Bare: At a level outside the gap of Ge, one of the two charges would in time give its carrier to those bands. It stays at the defect here, since this thin cell's gap is wider or its own atoms hold it.", "With the passivant: No other charge was run, as no form had an orbital at the defect that could take one in that range. This cell can't show a shallow level."], "conventions": "Edges, levels and orbitals count from each functional's own valence edge of Ge, where that layer comes nearest to the bare defect, though a lone interstitial inside that layer counts from the edge at its own place. A built-in field makes that edge vary with depth, which moves any energy that changes the charge. A binding energy is what it takes to remove the passivant, and a reaction energy is negative where passivation gives energy off. An energy at an edge or at mid-gap has the Fermi level there in Ge, and each defect in its lowest held charge. Atoms keep their numbers in the clean stack, added ones follow those, and z runs across the layers. Each near atom is at its periodic image nearest the defect, so a bond may cross the cell's edge. An IAO charge is an atom's charge in our DFT code's intrinsic atomic orbitals.", "band_edges_eV": {"HSE06": {"Ge": {"valence": 0.0, "conduction": 0.67}, "amorphous GeO₂": {"valence": -3.55, "conduction": 1.64}}, "HISS": {"Ge": {"valence": 0.0, "conduction": 0.93}, "amorphous GeO₂": {"valence": -4.05, "conduction": 2.23}}, "TASK": {"Ge": {"valence": 0.0, "conduction": 0.73}, "amorphous GeO₂": {"valence": -3.13, "conduction": 2.1}}, "r²SCAN": {"Ge": {"valence": 0.0, "conduction": 0.26}, "amorphous GeO₂": {"valence": -2.88, "conduction": 1.06}}, "G₀W₀ from HSE06, in the bulk crystal, on HSE06's scale, with no like correction to the defect's levels": {"known_error": "G₀W₀'s edges aren't shown to be better than the hybrids'.", "Ge": {"valence": -0.51, "conduction": 0.27}}}, "binding_energy_eV": {"against a free F atom": {"with both in charge 0": {"HSE06": 4.29, "HISS": 4.43, "r²SCAN": 4.43}, "at the valence edge": {"HSE06": 4.29, "HISS": 4.43, "r²SCAN": 4.29}, "at mid-gap": {"HSE06": 4.01, "HISS": 4.28, "r²SCAN": 4.16}, "at the conduction edge": {"HSE06": 3.68, "HISS": 3.82, "r²SCAN": 4.03}}, "against interstitial F, as found at one place 7.5 Å into the Ge": {"at the valence edge, where HSE06 gives that the charge +1": {"HSE06": 1.85, "r²SCAN": 1.57}, "at mid-gap, where HSE06 gives that the charge −1": {"HSE06": 1.45, "r²SCAN": 1.3}, "at the conduction edge, where HSE06 gives that the charge −1": {"HSE06": 0.79, "r²SCAN": 1.04}}}, "reaction_energy_at_mid-gap_eV": {"exchanging atoms with F₂ molecules": {"HSE06": -3.23, "HISS": -3.63, "r²SCAN": -3.3}, "from HF, giving off 1/2 H₂": {"HSE06": -0.33, "HISS": -0.59, "r²SCAN": -0.48}}, "effect on the gap of Ge": {"bare, it has a deep level in the gap; with the passivant, it is neutral across the gap": ["HSE06", "HISS"], "bare, it has the charge −1 across the gap, as a fixed charge or an ionised acceptor; with the passivant, it is neutral across the gap": ["r²SCAN"]}, "lowest_held_charges_as_the_Fermi_level_rises_through_that_gap": {"bare": {"HSE06": ["0", "−1"], "HISS": ["0", "−1"], "TASK": ["−1"], "r²SCAN": ["−1"]}, "passivated": {"HSE06": ["0"], "HISS": ["0"], "r²SCAN": ["0"]}}, "charge_transition_levels_eV": {"bare": {"+1/0": {"HSE06": -0.39, "HISS": -0.3, "TASK": -0.68}, "0/−1": {"HSE06": 0.06, "HISS": 0.32, "TASK": -0.1, "r²SCAN": -0.14}}, "passivated": "No deep level was found."}, "agreement_of_the_functionals": {"spread_of_the_binding_energy_at_mid-gap": "0.27 eV, or 7% of HSE06's binding energy", "all_give_the_reaction_with_the_elements_one_sign": true, "all_give_one_effect_on_the_gap": false}, "bare_at_mid-gap_in_HSE06": [{"charge": "−1", "net_spin_moment_mu_B": 0, "atoms": [{"atom": "Ge93", "bonds_angstrom": {"Ge87": 2.465, "Ge97": 2.485, "Ge82": 2.522}, "bond_angles_degrees": [95.7, 97.2, 98.5], "iao_charge": -0.11, "iao_charge_in_the_clean_stack": 0.02}], "largest_move_of_a_host_atom_angstrom": {"within 5 Å": 0.53, "beyond": 0.05}, "localised_orbitals": [{"eV": -0.26, "spin": "both", "filling": 1.0, "share_on_the_near_atoms": 0.54, "largest_shares": {"Ge93": 0.27, "Ge97": 0.06, "Ge87": 0.06, "Ge92": 0.05}}], "included_correction_for_periodic_images_eV": 0.05}], "passivated_in_HSE06": [{"charge": "0", "net_spin_moment_mu_B": 0, "atoms": [{"atom": "F194", "bonds_angstrom": {"Ge93": 1.744}, "iao_charge": -0.52}, {"atom": "Ge93", "bonds_angstrom": {"F194": 1.744, "Ge87": 2.413, "Ge97": 2.447, "Ge82": 2.453}, "bond_angles_degrees": [100.5, 102.4, 111.0, 111.9, 113.5, 116.2], "iao_charge": 0.52, "iao_charge_in_the_clean_stack": 0.02}], "new_bonds_angstrom": {"Ge93–F194": 1.74}, "largest_move_of_a_host_atom_angstrom": {"within 5 Å": 0.27, "beyond": 0.13}, "included_correction_for_periodic_images_eV": 0.0, "near_atoms_angstrom": {"F194": [0.44, 0.52, 0.54], "Ge93": [-0.44, -0.52, -0.54], "Ge97": [-1.67, -1.9, 1.06], "Ge82": [-1.86, 1.07, -1.76], "Ge87": [1.03, -1.7, -2.05], "O134": [-2.33, -0.51, 1.93], "O182": [2.4, 2.0, 1.07], "O150": [2.12, -2.78, 0.82], "O183": [-0.8, -2.86, 2.27], "Ge94": [2.65, 2.68, -0.53], "Ge96": [2.87, -2.61, -0.78], "O139": [-0.67, 0.47, 4.02], "Ge78": [2.32, -0.22, -3.46], "Ge127": [2.0, 2.84, 2.52], "O164": [0.48, 3.68, 2.21], "Ge79": [-0.54, -3.19, -3.2], "O133": [1.77, 1.72, 3.83], "Ge74": [-3.36, -0.34, -3.11], "Ge92": [-3.4, -3.21, -0.06]}}], "higher_forms_with_the_passivant": {"charge 0": {"r²SCAN": [{"eV_higher": 0.22, "net_spin_moment_mu_B": 0, "new_bonds_angstrom": {"Ge86–O182": 1.79, "Ge93–F194": 1.77, "Ge94–Ge127": 2.45}, "broken_bonds_angstrom": {"Ge86–Ge94": 3.12, "Ge127–O182": 3.61}}, {"eV_higher": 0.56, "net_spin_moment_mu_B": 0, "new_bonds_angstrom": {"Ge92–O134": 1.76, "Ge93–F194": 1.77, "Ge97–Ge118": 2.47}, "broken_bonds_angstrom": {"Ge92–Ge97": 3.32, "Ge118–O134": 3.5}}]}}, "run_times": ["r²SCAN relaxation in our DFT code, 21 runs (192 to 194 atoms): 115 to 1,134 s each on 16 vCPUs (AMD EPYC, Intel Xeon, Intel Xeon 6975P-C).", "search of the defect's forms with the learned potential PET-MAD, 5 runs (192 to 194 atoms): 100 to 201 s each on 16 vCPUs (AMD EPYC, Intel Xeon).", "r²SCAN single point with a search for lower states in our DFT code, 6 runs (192 to 194 atoms): 159 to 509 s each on 16 vCPUs (AMD EPYC, AMD EPYC 9755, Intel Xeon).", "r²SCAN rough single points on the proposed forms in our DFT code, 8 runs (192 to 194 atoms): 51 to 265 s each on 16 vCPUs (AMD EPYC, Intel Xeon, Intel Xeon 6975P-C).", "HSE06 relaxation in our DFT code, 4 runs (193 to 194 atoms): 228 to 725 s each on 32 vCPUs (AMD EPYC, Intel Xeon).", "HSE06 single point with a search for lower states in our DFT code, 3 runs (192 to 193 atoms): 44 to 48 s each on one H200.", "HSE06 relaxation in our DFT code, 2 runs (192 atoms): 18 to 29 s each on one H200.", "HSE06 relaxation in our DFT code, 2 runs (192 to 193 atoms): 17 to 25 s each on one H100.", "HSE06 single point with a search for lower states in our DFT code, 2 runs (192 to 193 atoms): 44 to 49 s each on one H100.", "HISS single point with a search for lower states in our DFT code, 2 runs (192 to 193 atoms): 58 to 79 s each on one H100.", "HISS single point with a search for lower states in our DFT code, 3 runs (192 to 193 atoms): 57 to 104 s each on one H200.", "TASK single point with a search for lower states in our DFT code, 4 runs (192 to 193 atoms): 150 to 409 s each on 16 vCPUs (AMD EPYC).", "r²SCAN relaxation in our DFT code, 4 runs (193 atoms): 12 to 15 s each on one H100.", "relaxations with a learned potential, and not DFT, 6 runs (193 to 194 atoms): 3 to 13 s each on one shared H100.", "r²SCAN single point with a search for lower states in our DFT code (193 atoms): 13 s on one H100.", "HSE06 single point with a search for lower states in our DFT code, 2 runs (194 atoms): 1,454 to 1,840 s each on 32 vCPUs (Intel Xeon)."]}